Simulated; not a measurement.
{"formula": "BaMgF4", "space_group": "Cmc2_1", "property": "the electronic and static permittivities, Born charges and optical vibrations at Γ", "method": {"name": "the dielectric response, starting from the crystal as relaxed in BLYP", "program": "our DFT code", "run_in": "BLYP", "as_run": ["Our DFT code calculated the response to a field and the vibrations at Γ by perturbation theory in BLYP, for the relaxed crystal."], "by_quantity": ["birefringence: BLYP, of the electrons alone, at long wavelengths; in size", "refractive index: BLYP, of the electrons alone, at long wavelengths"], "in_general": "Perturbation theory gives the electronic permittivity and, except in most magnets, the Born charges. Where it can't take the ground state's functional, another stands in. Harmonic vibrations give the ions' part. Against measurements, r²SCAN's electronic permittivity was typically 5% off (HSE06's 2%), at worst 31% high or 66% low, and the top frequency 3%. Across 120 crystals, r²SCAN's static permittivity was typically 4% off below 20, and 21% above. Our DFT code gives the electrons' response and force constants. A repeat uses VASP. Our own scripts take slopes where runs give only forces or Berry phases, impose symmetry and sum rules, find the modes, and apply Gonze and Lee's formulas."}, "notes": ["Our DFT code calculated the response to a field and the vibrations at Γ by perturbation theory in BLYP, for the relaxed crystal."], "structure": {"cell": {"a": 4.172, "b": 15.07, "c": 5.971}, "sites": [["Ba", "4a", 0, 0.1519, 0], ["Mg", "4a", 0, 0.4173, 0.0432], ["F", "4a", 0, 0.0789, 0.5594], ["F", "4a", 0, 0.305, 0.2296], ["F", "4a", 0, 0.3405, 0.7745], ["F", "4a", 0, 0.4722, 0.3617]], "relaxed_in": "BLYP", "starting_structure": "a measured one from the Crystallography Open Database"}, "values": {"electronic_permittivity": 2.22, "static_permittivity": 12.9, "refractive_index": 1.491, "birefringence": 0.032, "lowest_optical_vibration_at_Γ_in_cm⁻¹": 45, "highest_vibration_at_Γ_without_the_longitudinal_shift_in_cm⁻¹": 460, "highest_vibration_at_Γ_with_the_longitudinal_shift_in_cm⁻¹": 513}, "notes_on_the_results": {"notes": ["Electronic permittivity ε∞, with the ions held: 2.26 along a, 2.17 along b and 2.24 along c, with a mean of 2.22. Well below the gap and above the vibrations, the mean gives a refractive index of 1.491, and the birefringence is 0.032.", "Born charges in e, as means over directions: Ba +2.58 (principal values +2.27, +2.68 and +2.80), Mg +2.04, F1 −1.12 (principal values −1.32, −1.17 and −0.89), F2 −1.20 (principal values −1.39, −1.19 and −1.02), F3 −1.18 (principal values −1.31, −1.28 and −0.96), F4 −1.11. For a shift and a field along c they are +2.60, +2.10, −1.13, −1.18, −1.30 and −1.09.", "Static permittivity, with the ions free and the cell held: 8.93 along a, 20.7 along b and 8.93 along c, with a mean of 12.9. Of the 10.6 that the ions add to the mean, 4.85 comes from the vibration at 45 cm⁻¹ (kinetic energy 54% Ba and 42% F), 1.01 from that at 251 cm⁻¹ (61% Mg and 39% F) and 0.98 from that at 144 cm⁻¹ (62% F and 28% Ba). The polar vibrations' mean frequency, weighted by what each adds and taken over inverse squares, is 63 cm⁻¹.", "Optical vibrations at Γ, without the longitudinal shift, run from 45 to 460 cm⁻¹, and number 33. The lowest one's kinetic energy is 54% Ba and 42% F, and the highest one's 67% F and 33% Mg. With the field that a long polar wave brings, the highest frequency in any direction is 513 cm⁻¹, and that vibration's kinetic energy is 52% Mg and 48% F."]}, "run_times": {"this_calculation": ["Our DFT code, BLYP DFPT Γ-point phonons, permittivity and Born charges with their ground state (12 atoms, 48 k-points): 39 s on 16 vCPUs (AMD EPYC)."]}}